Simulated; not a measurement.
{"formula": "TbHICl", "space_group": "R3m", "property": "relaxed structure and formation energy", "method": {"name": "r²SCAN+rVV10", "program": "our DFT code", "known_error": "On layered crystals in our tests, it missed measured formation enthalpies by 0.08 eV per atom and volumes by 1.9% on average. Its competing phases and elements may have used any of our builds. Put on one zero, their energies agreed within 0.13 meV per atom in nine of ten, but about one magnetic run in fifty ended in another state."}, "notes": ["A learned potential took the relaxation's first steps, and DFT finished it. No distortion of lower symmetry was looked for, except any that an order of spins or orbitals brings, so the crystal may be unstable against one.", "The values with spin–orbit coupling rest on a further run, with no atom moved. All the others leave it out. In our tests on six compounds, our DFT code and VASP differed by 0.01 eV per atom on average in the coupling's effect on the formation energy.", "The hull is built from a list of measured and predicted phases of these elements, in the same method. Most of those were relaxed by a learned potential and then loosely by DFT, which in a few left the potential's cell as it was.", "The formation energy leaves out zero-point energy, which matters with so much hydrogen.", "Our list of phases has no other structure of this formula, so none was compared.", "Tb is calculated as trivalent, with its 4f electrons held in the core, so their moment and levels are left out. Its PAW file is pslibrary's, regenerated with an added f projector that was set by agreement with VASP.", "Holding 4f in the core leaves false steps in formation energy from one lanthanide to the next. The energy above the hull mostly cancels these steps. A frozen 4f shell overstates the lanthanides' contraction. In our r²SCAN tests against measured cells, insulators' volumes were typically 2% too large with Pr or Nd and 1 to 2% too small with Dy to Tm, against 0.5% too large with Y, La or Lu.", "The gap in r²SCAN+rVV10 is usually too narrow, but the 4f levels that are left out, above all Pr's and Tb's, can really lie inside a wide gap, and make the real one narrower still.", "With spin–orbit coupling a gap in r²SCAN+rVV10 is usually too narrow, so it needn't be nearer the real one than the gap without.", "Its values with spin–orbit coupling are our DFT code's without it, plus the changes that VASP finds in r²SCAN, since our DFT code can't add it with our PAW files that hold 4f electrons in the core."], "values": {"formation_energy_eV_per_atom": -1.758, "energy_above_hull_meV_per_atom": 15, "band_gap_eV": 3.75, "gap_is_direct": false, "least_direct_gap_eV": 3.88, "density_g_per_cm3": 5.8, "volume_Å3_per_atom": 23.07, "magnetic_order_without_4f_moments": "none", "formation_energy_with_spin_orbit_eV_per_atom": -1.746, "band_gap_with_spin_orbit_eV": 3.43, "least_direct_gap_with_spin_orbit_eV": 3.54, "dimensions_of_bonding": 2, "is_polar": true, "nearest_neighbours_Å": {"Tb–H": 2.24, "Tb–Cl": 2.8, "H–I": 3.08}, "neighbours": {"Tb": "3 H at 2.24 Å, 3 Cl at 2.80 Å and 3 I at 3.11 Å", "H": "3 Tb at 2.24 Å", "I": "3 H at 3.08 Å and 3 Tb at 3.11 Å", "Cl": "3 Tb at 2.80 Å"}, "shortest_distances_of_other_pairs_Å": {"Tb–Tb": 3.87}, "lowest_mixture_of_other_formulas": [{"formula": "TbHCl2", "space_group": "P6_3/mmc", "share_of_atoms": 0.5, "formation_energy_eV_per_atom": -2.131, "structure_is_from": "OQMD"}, {"formula": "TbHI2", "space_group": "R3m", "share_of_atoms": 0.5, "formation_energy_eV_per_atom": -1.415, "structure_is_from": "OQMD"}], "energy_above_that_mixture_meV_per_atom": 15}, "structure": {"cell": {"a": 3.874, "c": 21.3}, "sites": [["Tb", "3a", 0, 0, 0], ["H", "3a", 0, 0, 0.3356], ["I", "3a", 0, 0, 0.7681], ["Cl", "3a", 0, 0, 0.5874]], "relaxed_in": "r²SCAN+rVV10", "before_relaxation": {"source": "a calculated one from the Alexandria database", "space_group": "R3m", "cell": {"a": 3.902, "c": 23.306}, "sites": [["Tb", "3a", 0, 0, 0], ["H", "3a", 0, 0, 0.3359], ["I", "3a", 0, 0, 0.7599], ["Cl", "3a", 0, 0, 0.5939]]}}, "notes_on_the_results": {"notes": ["Through its 3 H, 3 I and 3 Cl, Tb shares faces with 6 Tb.", "The strongest bonds, judged by their lengths, form layers, and the shortest contact between those is I–Cl at 3.95 Å.", "The formation energy is relative to hcp Tb (taken without spin, though weak 5d moments would lower that metal by about 20 meV per atom in r²SCAN with 4f frozen), H₂ molecules, solid I₂ and Cl₂ molecules.", "No moments survive from a start with parallel spins.", "The band gap is indirect, from a point near k = (0.01, 0.04, 1.5) to a point near k = (0.18, 0, 0). The least direct gap lies at the zone-boundary point k = (0, 0, 1.5). Here k is in the reciprocal axes of the conventional cell.", "In VASP's r²SCAN, the gap with spin–orbit coupling is 3.47 eV, against 3.78 eV without it. Its band edges weren't searched for again with spin–orbit coupling, so its gap with that may be too wide."]}, "run_times": {"relaxation_and_ground_state": ["The learned potential PET-OMat, first guess at the structure, which DFT may not use (4 atoms): 11 s on 4 vCPUs (AMD EPYC).", "Our DFT code, r²SCAN+rVV10 single point (4 atoms, 100 k-points, spin-polarised): 25 s on 4 vCPUs (Intel Xeon).", "Our DFT code, r²SCAN+rVV10 relaxation, 3 runs (4 atoms): from 9 s (108 k-points, 4 steps) to 24 s (400 k-points, 4 steps) on 4 vCPUs (Intel Xeon), summing to 48 s.", "Our DFT code, r²SCAN+rVV10 single point with band energies, 3 runs (4 atoms, 108 k-points): from 5 s (bands at 19 k-points) to 15 s (bands at 81 k-points) on 4 vCPUs (Intel Xeon), summing to 27 s."]}}